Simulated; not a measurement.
{"material": "amorphous ZrO₂", "defect": "Na in place of Zr", "method": "These results are calculated by density functional theory, in the hybrid HSE06 unless a key names another functional. The film is modelled by 6 periodic cells, with no surface, which were chosen from 12 for a low energy and a wide gap. First the learned potential PET-MAD-S 1.6 quenched them from the melt at about 70 K/ps, with springs to keep hot anions from pairing. r²SCAN then aged each by keeping whichever of over 100 local disturbances lowered it, and r²SCAN+rVV10 relaxed it to zero stress. Plain r²SCAN then relaxed its atoms once more. Each site is a random Zr atom of a cell. The film only relaxes about the defect, and isn't melted or annealed with it, so an impurity that was there during growth may be bonded otherwise. Our plane-wave PAW DFT code relaxed each charge at fixed volume and spin, first in r²SCAN (500 eV) from distorted starts and from the neighbouring charges' structures, and then in HSE06 (450 eV) from the best of those, at Γ. Spin–orbit coupling and zero-point motion are left out. Charged cells have Kumagai and Oba's correction, and vertical levels that of Gake et al., both in our own code, with the film's dielectric constants from perturbation theory in r²SCAN, at Γ in one to three of its cells.", "known_error": "In our tests, mostly on vacancies, H and main-group guests in oxides and nitrides, a site's thermodynamic level in HSE06 moved by 0.05 eV in VASP at the same structures (root mean square), by 0.2 in a cell four times as large, and by 0.2 with 60% more starts, which moved a mean of six sites by 0.1. Most hardly moved, and a few by 1 eV or more. Those starts moved HSE06's vertical levels by 0.4 eV, and formation energies in both HSE06 and r²SCAN by 0.2, apart from two sites in Si₃N₄. Where we compared them, HSE06's gaps of such cells lay from about 1.5 eV under measured ones (SiO₂ and AlN) to about 1 over (Nb₂O₅), so whether a level near an edge is in a real film's gap isn't settled.", "check_against_measurements": "In HSE06, eleven vertical levels in amorphous oxides were 0.9 eV from measured absorption, photoemission and detrapping energies (root mean square), which misses our bar of 0.6, though an absorption also has the attraction that these leave out. The error in a change was 1.2 eV, against 2.1 for predicting none. HSE06's thermodynamic levels in two silicate glasses failed against redox potentials in melts: under 80% of pairs were in order, and changes were worse than predicting none. A melt compensates each charge and these cells don't, and the errors follow the defect's charge, by about 1 eV for each unit.", "definitions": "A level is the Fermi level at which two relaxed charges are equal in energy, whatever barrier lies between them. A vertical level keeps the atoms of its first charge, and has no attraction between electron and hole. Each method's edges are its own highest filled and lowest empty levels of the same cell with nothing added. They can be tail states, and they and the film's own traps can lie on the miscoordinated atoms that a fast quench leaves. U is the level at which a charge gains an electron less that at which it loses one. It is given only at sites where every carrier is on or beside the defect, and the spin on the Na changes in both steps with no bond between anions made or broken, so its mean needn't be the difference of the mean levels. A carrier counts as spread if under about half of it lies in a sphere of 15 atoms' volume. So small a cell can't hold a shallow, hydrogen-like state. A state with no unpaired electron is spin-restricted. Each method has its own state of each charge, which is the lowest that it found, except that one with a spread carrier has to be 0.7 eV lower to count, and one with a carrier trapped elsewhere 0.5 eV. Charges that weren't tried can be lower, as the film itself can trap further carriers. A bond is any contact within 0.45 Å of the covalent radii's sum that no third atom bridges at over 80°. Formation energies have the Fermi level at the method's own valence edge, and exchange atoms with bcc Na and ω-Zr. They leave out what the glass itself gained, where undoing the defect shows a gain. If the Na held all the change, its formal valence would be the charge plus 4. An atom's spin or share is that in its Voronoi cell.", "charges_tried": ["−1", "−2", "−3"], "site": "1 of 6", "place_angstrom": [0.68, 5.1, 1.08], "bonds_of_the_Zr_that_was_there_in_r2scan": "O at 2.05, O at 2.07, O at 2.08, O at 2.10, O at 2.13, O at 2.17 Å", "the_host_cells_atoms_by_number_of_bonds_in_r2scan": {"O": {"2": 1, "3": 48, "4": 23}, "Zr": {"5": 1, "6": 12, "7": 23}}, "structure_before_relaxing_made_from_the_r2scan_host": {"lattice_angstrom": [[10.781, -0.243, 0.271], [-0.239, 11.402, 0.036], [0.272, 0.034, 10.858]], "positions_angstrom": {"O1": [11.08, 0.84, 10.55], "O2": [0.97, 1.37, 7.25], "O3": [10.12, 6.13, 8.56], "O4": [5.57, 4.63, 1.1], "O5": [1.54, 9.35, 1.35], "O6": [9.0, 8.12, 9.72], "O7": [5.75, 11.24, 7.45], "O8": [2.54, 5.81, 5.42], "O9": [9.94, 6.13, 0.72], "O10": [10.01, 3.56, 1.99], "O11": [0.52, 10.02, 9.43], "O12": [8.1, 4.27, 5.64], "O13": [11.04, 8.69, 3.85], "O14": [5.45, 4.95, 3.89], "O15": [10.36, 9.97, 7.36], "O16": [4.99, 7.62, 0.93], "O17": [-0.52, 7.84, 6.15], "O18": [5.62, 1.86, 1.36], "O19": [8.41, 4.07, 10.84], "O20": [6.07, 11.73, 3.92], "O21": [2.15, 5.17, 8.2], "O22": [10.06, 2.67, 4.63], "O23": [7.68, 6.67, 6.72], "O24": [0.89, 3.88, 10.21], "O25": [4.41, 1.62, 6.08], "O26": [2.54, 5.73, 0.32], "O27": [3.29, 10.88, 4.7], "O28": [9.12, -0.2, 4.6], "O29": [1.23, 0.35, 2.14], "O30": [2.76, -0.11, 10.47], "O31": [3.28, 3.02, 0.6], "O32": [5.83, 7.79, 3.59], "O33": [5.27, 1.02, 9.83], "O34": [-0.43, 5.56, 4.37], "O35": [0.93, 6.89, 2.11], "O36": [8.14, 5.87, 2.97], "O37": [4.39, 6.22, 8.71], "O38": [1.71, 8.08, 8.19], "O39": [9.53, 9.22, 1.45], "O40": [6.79, 6.54, 9.44], "O41": [3.18, 8.34, 5.77], "O42": [7.19, 1.91, 5.92], "O43": [7.02, 2.24, 8.62], "O44": [8.09, 4.61, 8.17], "O45": [1.83, 4.36, 2.76], "O46": [7.95, 9.43, 6.35], "O47": [5.34, 3.95, 9.29], "O48": [3.11, 2.7, 8.68], "O49": [8.62, 0.52, 7.54], "O50": [9.14, 12.41, 2.06], "O51": [3.34, 8.42, 10.37], "O52": [5.46, 3.86, 6.73], "O53": [7.6, 7.27, 0.99], "O54": [1.35, 13.51, 4.16], "O55": [4.26, 8.84, 8.1], "O56": [7.71, 1.47, 0.09], "O57": [8.6, 8.17, 4.15], "O58": [2.2, 3.26, 6.22], "O59": [4.01, -0.4, 2.04], "O60": [6.9, -1.09, 1.78], "O61": [2.76, 11.06, 7.49], "O62": [4.19, 2.66, 3.62], "O63": [8.66, 10.75, 9.94], "O64": [9.89, 2.33, 8.91], "O65": [3.8, 6.16, 2.57], "O66": [6.35, 9.64, 9.93], "O67": [5.17, 6.74, 6.21], "O68": [7.3, 2.79, 3.3], "O69": [0.91, -0.24, 4.74], "O70": [3.38, 8.62, 3.16], "O71": [10.54, 3.9, 6.92], "O72": [5.75, 9.67, 5.21], "Zr73": [6.19, 6.28, 2.16], "Zr74": [4.95, 2.17, 7.93], "Zr75": [7.76, 9.18, 0.33], "Zr76": [7.16, 0.15, 9.12], "Zr77": [3.02, 6.83, 7.28], "Zr78": [8.75, 6.02, 10.06], "Zr79": [9.77, 7.43, 2.54], "Zr80": [0.27, 10.77, 0.55], "Zr81": [10.62, 0.96, 3.77], "Zr82": [2.57, 9.82, 9.11], "Zr83": [2.13, -1.22, 3.24], "Zr84": [5.73, 3.05, 4.8], "Zr85": [5.13, 9.99, 3.16], "Zr86": [10.4, 0.12, 8.64], "Zr87": [6.22, 5.5, 7.68], "Zr88": [3.86, 4.08, 2.33], "Zr89": [1.07, 3.33, 8.03], "Zr90": [9.64, 2.4, 0.26], "Zr91": [5.27, 7.92, 9.79], "Zr92": [7.38, -0.11, 5.74], "Zr93": [3.96, 6.89, 4.46], "Zr94": [7.01, 7.96, 5.35], "Zr95": [8.51, 2.8, 7.26], "Zr96": [2.76, 7.63, 1.37], "Zr97": [10.51, 8.19, 8.39], "Zr98": [3.4, 4.5, 9.7], "Zr99": [1.14, 4.1, 4.72], "Zr100": [4.07, 1.07, 11.47], "Zr101": [4.12, 10.05, 6.43], "Zr102": [8.82, 4.11, 3.72], "Zr103": [6.63, 3.13, 10.69], "Zr104": [2.4, 1.22, 5.74], "Zr105": [7.3, 1.0, 2.21], "Zr106": [9.49, 5.68, 6.56], "Zr107": [9.9, 9.42, 5.4], "Na108": [0.68, 5.1, 1.08]}}, "gap_in_hse06_ev": 5.28, "gap_in_r2scan_ev": 4.11, "levels": [{"charges": "−1/−2", "above_valence_edge_in_hse06_ev": 2.42, "below_conduction_edge_in_hse06_ev": 2.86, "above_valence_edge_in_r2scan_ev": 1.44, "notes_on_hse06": ["Here the spin changes on the atoms beside the Na, and hardly on the Na itself."]}, {"charges": "−2/−3", "above_valence_edge_in_hse06_ev": 1.45, "below_conduction_edge_in_hse06_ev": 3.83, "above_valence_edge_in_r2scan_ev": 1.05, "notes_on_hse06": ["Here the spin changes on the atoms beside the Na, and hardly on the Na itself."]}, {"charges": "−1/−3", "above_valence_edge_in_hse06_ev": 1.93, "below_conduction_edge_in_hse06_ev": 3.35, "above_valence_edge_in_r2scan_ev": 1.25}], "vertical_levels": [{"from_charge": "−2", "to_charge": "−3", "above_valence_edge_in_hse06_ev": 3.88, "below_conduction_edge_in_hse06_ev": 1.4}], "states_in_hse06": [{"charge": "−1", "unpaired_electrons": 0, "carriers": "on or beside the defect", "lowest_of_the_charges_tried_at_fermi_levels": "below 1.93 eV", "formation_energy_in_r2scan_ev": 10.37, "correction_included_in_hse06_ev": 0.28, "bonds_of_the_added_Na": "O at 2.14, O at 2.23, O at 2.24, O at 2.25, O at 2.25, O at 2.45 Å", "new_bonds_between_anions": ["O9–O35 at 1.47 Å"], "other_minima": [{"uncorrected_energy_over_this_in_hse06_ev": -0.26, "unpaired_electrons": 0, "carriers": "some trapped elsewhere in the film"}, {"uncorrected_energy_over_this_in_hse06_ev": 1.04, "unpaired_electrons": 2, "carriers": "some trapped elsewhere in the film"}], "unpaired_electrons_tried_in_either_method": [0, 2], "starts": {"HSE06": 4, "r²SCAN": 22}, "largest_force_ev_per_angstrom": 0.028, "relaxed_positions_of_atoms_that_moved_over_0.15_angstrom": {"O4": [5.79, 4.7, 1.1], "O9": [11.04, 6.75, 1.04], "O16": [5.78, 7.87, 0.79], "O19": [8.53, 4.19, 10.76], "O24": [0.99, 3.72, 10.05], "O26": [2.76, 5.77, 0.29], "O35": [0.64, 6.68, 2.15], "O36": [8.19, 5.94, 3.13], "O39": [9.37, 9.29, 1.47], "O45": [2.21, 4.5, 3.07], "O51": [3.49, 8.5, 10.58], "O53": [8.09, 7.03, 0.99], "O56": [7.84, 1.62, 0.13], "O57": [8.54, 8.33, 4.15], "O62": [4.39, 2.67, 3.53], "O65": [4.01, 6.35, 2.35], "O66": [6.36, 9.58, 9.71], "Zr73": [6.36, 6.35, 2.13], "Zr75": [7.61, 9.04, 0.29], "Zr78": [8.63, 6.02, 9.85], "Zr79": [9.66, 7.55, 2.61], "Zr88": [4.0, 4.15, 2.3], "Zr90": [9.77, 2.52, 0.23], "Zr96": [2.47, 7.51, 1.34], "Na108": [1.0, 4.7, 1.19]}}, {"charge": "−2", "unpaired_electrons": 1, "carriers": "on or beside the defect", "formation_energy_in_r2scan_ev": 11.81, "correction_included_in_hse06_ev": 0.71, "bonds_of_the_added_Na": "O at 2.17, O at 2.20, O at 2.27, O at 2.32, O at 2.32, O at 2.60 Å", "atoms_with_most_spin": [{"atom": "O9", "spin": 0.71, "from_the_added_atom_angstrom": 2.6, "bonds": "Zr at 2.15, Zr at 2.16, Na at 2.60 Å"}, {"atom": "O53", "spin": 0.25, "from_the_added_atom_angstrom": 4.5, "bonds": "Zr at 2.11, Zr at 2.12, Zr at 2.25, Zr at 2.51 Å"}], "other_minima": [{"uncorrected_energy_over_this_in_hse06_ev": -0.06, "unpaired_electrons": 1, "carriers": "some trapped elsewhere in the film"}, {"uncorrected_energy_over_this_in_hse06_ev": 0.39, "unpaired_electrons": 1}, {"uncorrected_energy_over_this_in_hse06_ev": 2.53, "unpaired_electrons": 1, "carriers": "some trapped elsewhere in the film"}], "unpaired_electrons_tried_in_either_method": [1], "starts": {"HSE06": 4, "r²SCAN": 16}, "largest_force_ev_per_angstrom": 0.025, "relaxed_positions_of_atoms_that_moved_over_0.15_angstrom": {"O4": [5.73, 4.66, 1.12], "O9": [9.84, 6.4, 0.65], "O10": [9.93, 3.42, 2.02], "O16": [5.64, 7.89, 0.83], "O24": [0.97, 3.75, 10.06], "O26": [2.74, 5.79, 0.3], "O45": [2.15, 4.46, 3.05], "O50": [9.18, 12.21, 2.12], "O51": [3.44, 8.49, 10.53], "O53": [7.88, 7.08, 0.96], "O56": [7.82, 1.59, 0.14], "O62": [4.36, 2.65, 3.54], "O65": [4.01, 6.31, 2.43], "O66": [6.32, 9.6, 9.74], "Zr75": [7.59, 9.06, 0.28], "Zr80": [0.13, 10.78, 0.61], "Zr90": [9.76, 2.51, 0.23], "Zr96": [2.55, 7.53, 1.42], "Na108": [0.84, 4.92, 1.19]}}, {"charge": "−3", "unpaired_electrons": 0, "lowest_of_the_charges_tried_at_fermi_levels": "above 1.93 eV", "formation_energy_in_r2scan_ev": 12.86, "correction_included_in_hse06_ev": 1.25, "bonds_of_the_added_Na": "O at 2.16, O at 2.18, O at 2.24, O at 2.28, O at 2.35, O at 2.48 Å", "unpaired_electrons_tried_in_either_method": [0], "starts": {"HSE06": 2, "r²SCAN": 11}, "largest_force_ev_per_angstrom": 0.013, "relaxed_positions_of_atoms_that_moved_over_0.15_angstrom": {"O3": [9.96, 6.18, 8.54], "O4": [5.72, 4.63, 1.23], "O6": [8.89, 8.29, 9.62], "O7": [5.88, 11.01, 7.39], "O9": [10.0, 6.61, 0.57], "O12": [8.17, 4.23, 5.49], "O14": [6.04, 5.53, 4.17], "O18": [5.65, 1.84, 1.21], "O19": [8.51, 4.25, 10.73], "O22": [10.2, 2.69, 4.58], "O24": [1.01, 3.77, 10.01], "O25": [4.27, 1.2, 6.41], "O26": [2.86, 5.56, 0.48], "O31": [3.23, 2.87, 0.58], "O32": [5.86, 8.01, 3.48], "O33": [5.17, 0.86, 9.63], "O36": [8.41, 5.9, 2.75], "O44": [7.96, 4.53, 7.99], "O45": [1.94, 4.33, 2.93], "O51": [3.26, 8.29, 10.39], "O53": [7.48, 7.38, 0.91], "O56": [7.86, 1.73, 0.22], "O61": [2.48, 10.78, 7.41], "O62": [4.54, 3.21, 3.7], "O63": [8.54, 10.89, 9.96], "O65": [3.98, 6.1, 2.71], "O67": [5.14, 6.87, 6.31], "O68": [7.46, 2.9, 3.22], "Zr78": [8.8, 6.24, 10.22], "Zr79": [9.99, 7.45, 2.47], "Zr84": [6.15, 3.55, 4.75], "Zr88": [3.7, 4.12, 2.15], "Zr90": [9.8, 2.5, 0.22], "Zr100": [4.13, 1.0, 11.35], "Zr102": [9.09, 4.18, 3.54], "Zr103": [6.76, 3.29, 10.72], "Na108": [0.71, 5.15, 0.94]}}]}